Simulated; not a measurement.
{"formula": "Sr2Fe2OS2F2", "space_group": "I4/mmm", "property": "a calculation that gave no result", "of": {"calculation": "magnetocrystalline anisotropy", "settings": {"functional": "r2SCAN", "self-consistent": false}}, "method": {"name": "magnetocrystalline anisotropy, for the crystal as relaxed in r²SCAN", "program": "dft"}, "notes": ["The remaining notes are on the crystal's structure and ground state.", "r²SCAN can choose the wrong magnetic order, or give one to a crystal that really has none."], "caution": "The crystal's structure or ground state is in some doubt; see the notes after the results.", "structure": {"cell": {"a": 4.013, "c": 18.081}, "sites": [["Sr", "4e", 0, 0, 0.1708], ["Fe", "4c", 0, 0.5, 0], ["O", "2a", 0, 0, 0], ["S", "4e", 0, 0, 0.4071], ["F", "4d", 0, 0.5, 0.25]], "relaxed_in": "r²SCAN", "starting_structure": "a measured one from the Crystallography Open Database"}, "ground_state": {"method": "r²SCAN", "program": "dft", "energy_above_hull_meV_per_atom": 23, "magnetic_order": "antiferromagnetic"}, "notes_on_the_results": {"notes": ["The anisotropy is not settled, since the spins' response to spin–orbit coupling comes out unstable. An unstable response may be the method's fault, or the calculated collinear order may be no minimum.", "The remaining notes are on the crystal's structure and ground state.", "Without a U, the gap in r²SCAN of a compound with moments on an open d shell can be several times too narrow."]}, "run_times": {"this_calculation": ["r²SCAN single point with force-theorem magnetic anisotropy, stopped by an error, 3 runs (36 atoms, 45 k-points, spin-polarised): 98 s to 1.9 min each on 16 vCPUs (AMD EPYC), summing to 5.5 min."]}}